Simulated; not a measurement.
{"formula": "Hf3Sn", "space_group": "I4/mmm", "property": "Mössbauer parameters", "of": {"nucleus": "119Sn"}, "method": {"name": "r²SCAN", "program": "dft", "known_error": "In our tests its isomer shifts missed 27 measured ones by 0.12 mm/s on average, and its splittings were typically a quarter off, and too large for tin(II)."}, "notes": ["The parameters are for atoms at rest. Velocities are for the γ ray of 23.87 keV. The splitting has the sign of eQVzz, for the excited level's tabulated quadrupole moment Q of −132 mb (Stone, IAEA, INDC(NDS)-0833, 2021).", "The isomer shift is against CaSnO₃ or SnO₂, from the density at the nucleus by a straight line that is fitted to the measured shifts of 27 sites. How well it ranks similar crystals hasn't been tested.", "Spin–orbit coupling is left out, which can move the gradients at and beside Hf and Sn. In our tests it moved some heavy elements' by next to nothing, and Bi's in Bi₂Se₃ by over half."], "values": {"sites": {"Sn": {"isomer_shift_mm_per_s": 1.42, "quadrupole_splitting_mm_per_s": -0.14, "Vzz_1e21_V_per_m2": 1.69, "asymmetry": 0, "Vzz_axis": "along c"}}}, "structure": {"cell": {"a": 4.302, "c": 9.406}, "sites": [["Hf", "2a", 0, 0, 0], ["Hf", "4d", 0, 0.5, 0.25], ["Sn", "2b", 0, 0, 0.5]], "relaxed_in": "r²SCAN", "starting_structure": "a calculated one from the Materials Project"}, "ground_state": {"method": "r²SCAN", "program": "dft", "energy_above_hull_meV_per_atom": 14, "magnetic_order": "none"}, "notes_on_the_results": {"notes": ["By Löwdin's projections, Sn's valence shell holds 1.24 s and 3.14 p electrons, of which the p orbital along the axis of Vzz holds 1.07 electrons, and the two across it 1.04 each on average. These counts move charge from anions to cations, so they compare only between sites with like neighbours, and to about 0.03 electron. In our tests an imbalance of under 0.2 electron followed the gradient poorly. In a few test crystals an s electron was worth about +3.6 mm/s of shift, and a p electron −0.4."]}, "run_times": {"this_property": ["r²SCAN single point with electric field gradients (4 atoms, 12,348 k-points): 25 s on 16 vCPUs (AMD EPYC).", "r²SCAN single point with electric field gradients (4 atoms, 4,800 k-points): 38 s on 4 vCPUs (AMD EPYC).", "r²SCAN single point (4 atoms, 3,087 k-points): 34 s on 4 vCPUs (AMD EPYC).", "Together these used 11 vCPU-minutes."]}}